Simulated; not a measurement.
{"material": "Hf0.5Zr0.5O2 with La on 6.25% of the cation sites and Ta on 6.25% of the cation sites, as a (001) film at 0% biaxial strain", "series": ["Hf0.5Zr0.5O2 with 2 X on cation sites and 2 Ta on cation sites, in a cell of 32 formula units, as a (001) film at 0% strain: the element X changes", "Fluorite oxides with 2 La on cation sites and 2 Ta on cation sites, in a cell of 32 formula units, as a (001) film at 0% strain: the host changes", "Hf0.5Zr0.5O2 with 2 La on cation sites and 2 Ta on cation sites, in a cell of 32 formula units, as a (001) film: the strain changes"], "method": "Plane-wave PAW DFT in our DFT code, with static nuclei, in a neutral periodic cell of 32 formula units, Hf14Zr14La2Ta2O64. Structures were searched with the learned potential PET-MAD, which also proposed the steps, and relaxed on r²SCAN+rVV10's forces at the k-point (¼, ¼, ¼). Values in r²SCAN, PBEsol and LDA are each relaxed again in that functional, on its own lattice, and HSE06's are single points on the r²SCAN+rVV10 structures. Energies, gaps and charges are taken on four k-points that include Γ, after a search for lower electronic states, which also tries spin in the main method, and in the others if the gap is narrow. A gap is between the last filled and the first empty level there, a defect's included. The smooth cutoff is centred at 570 eV, or 510 eV in HSE06. The film is a bulk cell with no surfaces, whose plane is held at this strain from the same composition's stress-free polar phase (positive is tensile). It can stretch and shear out of that plane. The polar phase's long axis is a, its polar and spacer layers alternate along b, and its polar axis is c. Space groups are those of the pure oxides. The starting state was tested for a plateau by relaxing its atoms further, towards 0.001 eV/Å, and then its cell if they moved, and any fall of over 0.5 meV per formula unit was kept. The reversed states and any minimum on a route weren't tested so. The cations are in one fixed quasi-random arrangement. Coordinations are Hoppe's effective ones, with their weighted bond lengths. The dopants' and vacancies' sites aren't searched again in the reversed state, so it can differ in energy. Uniform reversal is a climbing elastic band on which the rows of anions along c are held in step, as is the ions' net shift along a and b. The atoms are otherwise free. A barrier is its top over the starting state. That top wasn't tested for a second unstable direction, so a lower way may lie beside it. The polarisation is half the charge that a reversal moves along c, by Berry phases. Those phases, and the images' and the reversed state's energies, are at (¼, ¼, ¼). The steepest slope is the field along c at which the band's own path would run downhill throughout. Nothing is relaxed in a field, so it only estimates the intrinsic coercive field. Real films switch by nuclei and moving walls, at lower fields. The free path holds no atoms, and its barrier depends on the cell's size. It was searched with PET-MAD, on which its way between the saddles rests. The other methods have only the saddle that is highest in the main one.", "known_errors": ["The checks against measurements give mean differences, for r²SCAN+rVV10 unless another method is named. Our marks were set beforehand. A value's is in brackets, and changes between compositions or stresses have to be within 50% of their size, with 80% going the right way.", "The polarisation by the tetragonal route, against spontaneous ones inferred from Y-doped HfO2 films: 12% off on 3 values (mark 20%). This met our marks.", "That polarisation, against √3 times the remanent one of (111) HfO2 films with Ce, Y or Zr: 2.1 times as large on 5 values (mark 20%); the changes are 46% off; 2 of 2 go the right way. This missed our marks. A remanent value counts only the part of a film that is polar and switches.", "The steepest slope of a uniform reversal's energy against its polarisation, on the route where it's least, against the coercive fields along c of (111) HfO2 films with Ce, Y or Zr: 7.7 times as large on 5 values (mark 50%). This missed our marks. Films switch by nuclei and moving walls.", "Barriers have no measured values. Other dopants weren't checked, nor the effects of vacancies or strain.", "VASP's r²SCAN+rVV10 differs by 4% on 22 barriers (of 74 meV per formula unit on average).", "In undoped crystals, on 24 barriers (of 106 meV per formula unit on average), the differences from the RPA are 5% for r²SCAN+rVV10, 7% for r²SCAN, 5% for PBEsol, 9% for LDA and 12% for HSE06.", "The free path is searched twice, the second time harder, and the lower sound one is kept. ", "Our DFT code warns that the Berry phases' mesh is coarse, but 2×2×4 k-points changed 15 polarisations by 0.3% at most.", "Another quasi-random arrangement of the dopants changed 48 uniform barriers by 11% on average, and 37 meV per formula unit at most."], "doubts": ["Some of these results are doubtful; see the notes after them."], "starting_state": {"r²SCAN+rVV10": {"a_b_c_A": [5.272, 5.079, 5.099], "angles_deg": [89.4, 89.7, 90.0], "volume_per_cation_site_A3": 34.13, "by_element": {"La": {"coordination": 6.8, "bond_A": 2.372, "bader_charge_e": 2.15}, "Hf": {"coordination": 6.7, "bond_A": 2.134, "bader_charge_e": 2.73}, "Zr": {"coordination": 6.7, "bond_A": 2.148, "bader_charge_e": 2.69}, "Ta": {"coordination": 6.5, "bond_A": 2.045, "bader_charge_e": 3.03}, "O": {"coordination": 3.3, "bond_A": 2.137, "bader_charge_e": -1.35}}, "mean_anion_shifts_from_fluorite_A": {"tetragonal_along_a": 0.351, "polar_along_c": 0.278, "antipolar_along_c": 0.272}, "mean_stress_in_the_plane_GPa": 0.1}, "gap_eV": {"r²SCAN+rVV10": 4.12, "HSE06": 5.26}}, "uniform_reversal": {"by the tetragonal structure": {"motion": "The threefold oxygens go back through their fluorite sites, and the same layers end polar.", "barrier_meV_per_formula_unit": {"r²SCAN+rVV10": 43.3, "r²SCAN": 41.7, "PBEsol": 41.1, "LDA": 39.2, "HSE06": 41.5}, "polarisation_uC_per_cm2": {"r²SCAN+rVV10": 50.9, "r²SCAN": 48.6, "PBEsol": 51.3, "LDA": 53.4}, "steepest_slope_as_a_field_there_and_back_MV_per_cm": {"r²SCAN+rVV10": [10.7, 10.7], "r²SCAN": [9.8, 10.0], "PBEsol": [10.1, 10.1], "LDA": [10.3, 10.3]}, "reversed_state's_energy_meV_per_formula_unit": {"r²SCAN+rVV10": -7.3, "r²SCAN": -7.4, "PBEsol": -6.8, "LDA": -7.3}, "r²SCAN+rVV10": {"band": "It began as a straight one by the undistorted tetragonal structure, since a band by way of the relaxed tetragonal minimum was higher.", "anions'_mean_travel_against_the_cations_A": 0.552, "effective_charge_of_an_anion_over_that_travel_e": -1.96, "images": {"charge_switched_uC_per_cm2": [0.0, 6.4, 13.2, 21.3, 31.7, 39.2, 49.5, 60.3, 67.0, 79.2, 88.2, 95.3, 101.8], "energy_meV_per_formula_unit": [0.0, 6.0, 20.5, 36.4, 43.2, 40.5, 36.0, 37.7, 39.0, 31.6, 14.1, -1.1, -7.3], "largest_force_left_eV_per_A": 0.03}}, "top": {"r²SCAN+rVV10": {"a_b_c_A": [5.272, 5.079, 5.103], "angles_deg": [89.4, 89.4, 90.0], "volume_per_cation_site_A3": 34.15, "by_element": {"La": {"coordination": 7.6, "bond_A": 2.4, "bader_charge_e": 2.15}, "Hf": {"coordination": 6.3, "bond_A": 2.124, "bader_charge_e": 2.73}, "Zr": {"coordination": 6.4, "bond_A": 2.14, "bader_charge_e": 2.69}, "Ta": {"coordination": 4.9, "bond_A": 1.967, "bader_charge_e": 3.01}, "O": {"coordination": 3.1, "bond_A": 2.128, "bader_charge_e": -1.35}}, "mean_anion_shifts_from_fluorite_A": {"tetragonal_along_a": 0.299, "polar_along_c": 0.098, "antipolar_along_c": 0.076}, "mean_stress_in_the_plane_GPa": -0.7}, "gap_eV": {"r²SCAN+rVV10": 4.33, "HSE06": 5.48}}}, "with the layers changing roles": {"motion": "The spacer layers turn polar as the polar ones turn into spacers. Halfway is the Pbcn structure, or the tetragonal one where the antipolar shift vanishes.", "barrier_meV_per_formula_unit": {"r²SCAN+rVV10": 43.5, "PBEsol": 40.8, "LDA": 38.5, "HSE06": 41.5}, "polarisation_uC_per_cm2": {"r²SCAN+rVV10": 51.4, "r²SCAN": 49.2, "PBEsol": 51.8, "LDA": 53.9}, "steepest_slope_as_a_field_there_and_back_MV_per_cm": {"r²SCAN+rVV10": [10.3, 10.1], "PBEsol": [9.8, 9.7], "LDA": [9.9, 10.0]}, "reversed_state's_energy_meV_per_formula_unit": {"r²SCAN+rVV10": -4.5, "r²SCAN": -4.5, "PBEsol": -4.2, "LDA": -4.0}, "no_field": "In r²SCAN the band takes another way, or is too irregular for one.", "antipolar_shift_near_halfway_A": {"r²SCAN+rVV10": 0.02, "r²SCAN": 0.03, "PBEsol": 0.02, "LDA": 0.02}, "r²SCAN+rVV10": {"anions'_mean_travel_against_the_cations_A": 0.557, "effective_charge_of_an_anion_over_that_travel_e": -1.97, "images": {"charge_switched_uC_per_cm2": [0.0, 9.1, 20.0, 33.6, 40.4, 47.3, 55.4, 58.1, 63.0, 75.1, 86.1, 95.0, 102.8], "energy_meV_per_formula_unit": [0.0, 11.2, 33.9, 43.4, 41.5, 38.6, 38.1, 38.3, 38.8, 36.1, 23.4, 4.7, -4.5], "largest_force_left_eV_per_A": 0.04}}, "top": {"r²SCAN+rVV10": {"a_b_c_A": [5.272, 5.079, 5.102], "angles_deg": [89.6, 88.9, 90.0], "volume_per_cation_site_A3": 34.14, "by_element": {"La": {"coordination": 7.6, "bond_A": 2.402, "bader_charge_e": 2.15}, "Hf": {"coordination": 6.3, "bond_A": 2.127, "bader_charge_e": 2.73}, "Zr": {"coordination": 6.4, "bond_A": 2.141, "bader_charge_e": 2.69}, "Ta": {"coordination": 4.9, "bond_A": 1.968, "bader_charge_e": 3.01}, "O": {"coordination": 3.1, "bond_A": 2.13, "bader_charge_e": -1.35}}, "mean_anion_shifts_from_fluorite_A": {"tetragonal_along_a": 0.295, "polar_along_c": 0.089, "antipolar_along_c": 0.076}, "mean_stress_in_the_plane_GPa": -0.6}, "gap_eV": {"r²SCAN+rVV10": 4.34, "HSE06": 5.49}}}, "across the cation planes": {"motion": "The threefold oxygens go on through a plane of cations, by the Pbcm structure. That moves charge the opposite way to the other two routes.", "barrier_meV_per_formula_unit": {"r²SCAN+rVV10": 139.7, "r²SCAN": 152.6, "PBEsol": 142.3, "LDA": 139.0, "HSE06": 170.6}, "polarisation_uC_per_cm2": {"r²SCAN+rVV10": 68.4, "r²SCAN": 70.0, "PBEsol": 68.4, "LDA": 68.3}, "steepest_slope_as_a_field_there_and_back_MV_per_cm": {"r²SCAN+rVV10": [15.8, 15.3], "r²SCAN": [16.7, 16.1], "PBEsol": [16.5, 16.0], "LDA": [17.0, 16.7]}, "reversed_state's_energy_meV_per_formula_unit": {"r²SCAN+rVV10": 0.3, "r²SCAN": 0.3, "PBEsol": 0.0, "LDA": -0.2}, "r²SCAN+rVV10": {"anions'_mean_travel_against_the_cations_A": 0.719, "effective_charge_of_an_anion_over_that_travel_e": -2.03, "images": {"charge_switched_uC_per_cm2": [0.0, 8.4, 19.4, 33.2, 49.4, 67.6, 86.2, 102.9, 117.3, 128.6, 136.8], "energy_meV_per_formula_unit": [0.0, 9.3, 39.9, 85.6, 125.0, 139.4, 124.6, 85.2, 39.7, 9.0, 0.3], "largest_force_left_eV_per_A": 0.05}}, "top": {"r²SCAN+rVV10": {"a_b_c_A": [5.272, 5.079, 5.0], "angles_deg": [90.6, 89.8, 90.0], "volume_per_cation_site_A3": 33.47, "by_element": {"La": {"coordination": 6.9, "bond_A": 2.397, "bader_charge_e": 2.13}, "Hf": {"coordination": 6.4, "bond_A": 2.13, "bader_charge_e": 2.72}, "Zr": {"coordination": 6.2, "bond_A": 2.137, "bader_charge_e": 2.67}, "Ta": {"coordination": 5.8, "bond_A": 2.0, "bader_charge_e": 3.01}, "O": {"coordination": 3.0, "bond_A": 2.119, "bader_charge_e": -1.34}}, "mean_anion_shifts_from_fluorite_A": {"tetragonal_along_a": 0.366, "polar_along_c": 0.62, "antipolar_along_c": 0.62}, "mean_stress_in_the_plane_GPa": 1.7}, "gap_eV": {"r²SCAN+rVV10": 4.12, "HSE06": 5.17}}}}, "easiest_uniform_route": {"r²SCAN+rVV10": "by the tetragonal structure or with the layers changing roles (within 2 meV)", "PBEsol": "with the layers changing roles or by the tetragonal structure (within 2 meV)", "LDA": "with the layers changing roles or by the tetragonal structure (within 2 meV)", "HSE06": "by the tetragonal structure or with the layers changing roles (within 2 meV)"}, "lowest_free_path_found": {"search": "PET-MAD relaxed 14 paths, towards 3 reversed states. The one that was kept, by its r²SCAN+rVV10 top, began as the route by the tetragonal structure, taken as a moving front. It has 2 high summits in PET-MAD, of which r²SCAN+rVV10 refined 1.", "barrier_meV_per_formula_unit": {"r²SCAN+rVV10": 31.4, "r²SCAN": 29.5, "PBEsol": 30.4, "LDA": 25.6, "HSE06": 32.2}, "note": "Its rows of oxygen are in step at its top, as at a saddle of uniform reversal, though a single atom can lead the motion there. That top is lower than the bands above found.", "r²SCAN+rVV10": {"barrier_eV_per_cell": 1.0, "rows_of_oxygen_at_the_top": {"under a fifth of the way": 0, "on their way": 8, "over four fifths of the way": 0}}, "top": {"r²SCAN+rVV10": {"a_b_c_A": [5.272, 5.079, 5.099], "angles_deg": [89.2, 90.4, 90.0], "volume_per_cation_site_A3": 34.13, "by_element": {"La": {"coordination": 7.8, "bond_A": 2.413, "bader_charge_e": 2.16}, "Hf": {"coordination": 6.3, "bond_A": 2.125, "bader_charge_e": 2.73}, "Zr": {"coordination": 6.5, "bond_A": 2.151, "bader_charge_e": 2.7}, "Ta": {"coordination": 4.8, "bond_A": 1.954, "bader_charge_e": 3.0}, "O": {"coordination": 3.1, "bond_A": 2.133, "bader_charge_e": -1.35}}, "mean_anion_shifts_from_fluorite_A": {"tetragonal_along_a": 0.281, "polar_along_c": 0.029, "antipolar_along_c": -0.002}, "mean_stress_in_the_plane_GPa": 0.3}, "gap_eV": {"r²SCAN+rVV10": 4.32, "HSE06": 5.46}}}, "changes": {"from": "Hf0.5Zr0.5O2 with La on 6.25% of the cation sites and Ta on 6.25% of the cation sites, stress-free", "the barrier to uniform reversal by the tetragonal structure, in meV per formula unit": {"r²SCAN+rVV10": 3.2, "r²SCAN": 3.5, "PBEsol": 3.0, "LDA": 2.7, "HSE06": 3.1, "methods_agree_on_the_sign": "yes"}, "the barrier to uniform reversal with the layers changing roles, in meV per formula unit": "Not compared, as the two cases' bands pass by different structures halfway.", "the barrier to uniform reversal across the cation planes, in meV per formula unit": {"r²SCAN+rVV10": 5.7, "r²SCAN": 7.0, "PBEsol": 6.1, "LDA": 5.1, "HSE06": 6.3, "methods_agree_on_the_sign": "yes"}, "the barrier on the lowest free path found, in meV per formula unit": {"r²SCAN+rVV10": -2.9, "r²SCAN": -3.0, "PBEsol": -2.3, "LDA": -5.0, "HSE06": 0.1, "methods_agree_on_the_sign": "too close to tell", "note": "The two paths differ in kind, as only one has its rows in step at its top."}, "the polarisation that reverses by the tetragonal structure, in μC/cm²": {"r²SCAN+rVV10": -0.6, "r²SCAN": -0.7, "PBEsol": -0.6, "LDA": -0.7, "methods_agree_on_the_sign": "yes"}, "the polarisation that reverses across the cation planes, in μC/cm²": {"r²SCAN+rVV10": 0.6, "r²SCAN": 0.7, "PBEsol": 0.7, "LDA": 0.8, "methods_agree_on_the_sign": "yes"}}, "r²SCAN+rVV10_structure_at_the_top_by_the_tetragonal_structure": {"cell_A": [[10.544, 0.0, 0.0], [0.0, 10.157, 0.0], [0.112, 0.115, 10.204]], "fractional_positions": {"La": "0.0059 0.0008 0.0154; 0.5041 0.4943 0.5145", "Hf": "0.0059 0.0030 0.5118; 0.9968 0.2480 0.7563; 0.0070 0.5042 0.5114; 0.9932 0.7458 0.2634; 0.2555 0.2472 0.5090; 0.2549 0.7510 0.5085; 0.5004 0.2435 0.2638; 0.4935 0.2404 0.7625; 0.5036 0.5029 0.0134; 0.5025 0.7490 0.2569; 0.7514 0.9999 0.7632; 0.7570 0.2505 0.0106; 0.7588 0.2460 0.5206; 0.7561 0.7548 0.0121", "Zr": "0.9923 0.2519 0.2657; 0.0012 0.5009 0.0119; 0.9913 0.7453 0.7593; 0.2479 0.0047 0.2607; 0.2441 0.0056 0.7562; 0.2600 0.2460 0.0037; 0.2416 0.5062 0.7632; 0.2618 0.7516 0.0180; 0.5091 0.0045 0.0140; 0.5024 0.9971 0.5125; 0.7459 0.0082 0.2643; 0.7440 0.5050 0.2588; 0.7498 0.4985 0.7647; 0.7578 0.7453 0.5080", "Ta": "0.2427 0.4998 0.2581; 0.4927 0.7461 0.7630", "O": "0.1526 0.1395 0.1465; 0.1021 0.1408 0.3932; 0.1459 0.1285 0.6336; 0.1202 0.1495 0.8796; 0.0872 0.3932 0.1616; 0.1613 0.3962 0.3977; 0.0965 0.3819 0.6454; 0.1624 0.3953 0.9090; 0.1571 0.6213 0.1419; 0.1013 0.6394 0.3914; 0.1470 0.6305 0.6357; 0.0963 0.6347 0.8901; 0.1152 0.8666 0.1668; 0.1657 0.8990 0.4166; 0.0861 0.8877 0.6579; 0.1724 0.8810 0.8985; 0.3986 0.1345 0.1357; 0.3528 0.1047 0.3947; 0.3964 0.1249 0.6349; 0.3602 0.1082 0.8884; 0.3326 0.3874 0.1438; 0.3923 0.3479 0.3888; 0.3416 0.3662 0.6555; 0.4160 0.3567 0.9067; 0.4029 0.6304 0.1367; 0.3390 0.6149 0.3766; 0.3908 0.6375 0.6516; 0.3496 0.6130 0.8941; 0.3577 0.8815 0.1448; 0.4147 0.8493 0.4061; 0.3411 0.8723 0.6479; 0.4204 0.8542 0.8996; 0.6447 0.1320 0.1380; 0.5998 0.1270 0.3882; 0.6486 0.1149 0.6359; 0.6055 0.1435 0.8933; 0.5818 0.3908 0.1613; 0.6671 0.3715 0.3956; 0.6114 0.3643 0.6681; 0.6649 0.4043 0.9219; 0.6492 0.6289 0.1312; 0.6155 0.6420 0.3793; 0.6501 0.6341 0.6499; 0.5914 0.6456 0.8893; 0.6014 0.8830 0.1510; 0.6621 0.8904 0.4088; 0.5826 0.8751 0.6623; 0.6599 0.8982 0.9085; 0.8836 0.1366 0.1480; 0.8519 0.1151 0.3963; 0.9005 0.1212 0.6382; 0.8497 0.1293 0.8793; 0.8411 0.3776 0.1452; 0.9132 0.3617 0.4104; 0.8498 0.3664 0.6529; 0.9126 0.3644 0.8997; 0.9009 0.6281 0.1362; 0.8570 0.6135 0.3885; 0.8981 0.6184 0.6370; 0.8458 0.6167 0.8928; 0.8458 0.8684 0.1548; 0.9146 0.8621 0.4029; 0.8372 0.8693 0.6436; 0.8929 0.8594 0.8870"}}, "notes_on_the_results": {"doubts": ["The free path reaches the same state as the route by the tetragonal structure over a lower top whose rows are also in step, so that band's barrier may be only an upper bound. The rest of the free path needn't be uniform, though.", "In r²SCAN the band with the layers changing roles settled on another way than in r²SCAN+rVV10, so its top (42.1 meV per formula unit) isn't counted as this route's barrier."]}, "run_times": ["tighter r²SCAN+rVV10 relaxations of the phases in our DFT code, 6 runs (96 atoms): 67 to 160 s each on 8 vCPUs (AMD EPYC 9755, Intel Xeon).", "one route's r²SCAN+rVV10 relaxations and elastic bands in our DFT code, with starts and steps from PET-MAD, 4 runs (96 atoms): 691 to 1,605 s each on 8 vCPUs (AMD EPYC 9755).", "a search for paths with PET-MAD, and its r²SCAN+rVV10 saddles in our DFT code, 2 runs (96 atoms): 1,488 to 2,469 s each on 16 vCPUs (AMD EPYC 9755).", "r²SCAN+rVV10 single points in our DFT code, with a search for lower electronic states and Bader charges (96 atoms): 2,058 s on 8 vCPUs (AMD EPYC 9755).", "the phases, bands and saddle relaxed again in r²SCAN, in our DFT code, with steps from PET-MAD (96 atoms): 3,475 s on 8 vCPUs (AMD EPYC 9755).", "tighter r²SCAN relaxations of the phases in our DFT code (96 atoms): 1,016 s on 8 vCPUs (AMD EPYC 9755).", "r²SCAN single points in our DFT code, with a search for lower electronic states (96 atoms): 1,053 s on 8 vCPUs (AMD EPYC 9755).", "the phases, bands and saddle relaxed again in PBEsol, in our DFT code, with steps from PET-MAD (96 atoms): 1,460 s on 8 vCPUs (AMD EPYC 9755).", "tighter PBEsol relaxations of the phases in our DFT code (96 atoms): 325 s on 8 vCPUs (AMD EPYC 9755).", "PBEsol single points in our DFT code, with a search for lower electronic states (96 atoms): 209 s on 8 vCPUs (AMD EPYC 9755).", "the phases, bands and saddle relaxed again in LDA, in our DFT code, with steps from PET-MAD (96 atoms): 2,213 s on 8 vCPUs (AMD EPYC 9755).", "tighter LDA relaxations of the phases in our DFT code (96 atoms): 329 s on 8 vCPUs (AMD EPYC 9755).", "LDA single points in our DFT code, with a search for lower electronic states (96 atoms): 282 s on 8 vCPUs (AMD EPYC 9755).", "HSE06 single points in our DFT code, with a search for lower electronic states (96 atoms): 80 s on one H100.", "r²SCAN+rVV10 single points in our DFT code, with a search for lower electronic states and Berry phases (96 atoms): 2,333 s on 8 vCPUs (AMD EPYC 9755).", "r²SCAN single points in our DFT code, with a search for lower electronic states and Berry phases (96 atoms): 3,051 s on 8 vCPUs (AMD EPYC 9755).", "PBEsol single points in our DFT code, with a search for lower electronic states and Berry phases (96 atoms): 755 s on 8 vCPUs (AMD EPYC 9755).", "LDA single points in our DFT code, with a search for lower electronic states and Berry phases (96 atoms): 548 s on 8 vCPUs (AMD EPYC 9755)."]}